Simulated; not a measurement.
{"title": "GaCl₃(g) + H* → GaCl₂* + HCl(g), at a surface Al atom on H-covered AlN(0001)", "sort": "exchange with a surface group", "process": "epitaxy on AlN from the vapour, or its doping, pretreatment or contamination", "equation": "GaCl₃(g) + H* → GaCl₂* + HCl(g)", "surface": "H-covered AlN(0001): the face that ends in Al. Three top atoms in four bear H. The site is a surface Al atom. In the equation, * marks a group on the surface.", "molecules": ["gallium trichloride"], "series": [{"series": "exchange with a surface group, as the reaction changes (crystal: AlN; face: (0001); cover of the other sites: H; at a surface Al atom, with one top atom in four uncovered)", "what_changes": "the reaction", "here": "GaCl₃(g) + H* → GaCl₂* + HCl(g)"}, {"series": "exchange with a surface group, as the crystal changes (reaction: GaCl₃(g) + H* → GaCl₂* + HCl(g); face: (0001); cover of the other sites: H)", "what_changes": "the crystal", "here": "AlN, at a surface Al atom, with one top atom in four uncovered"}, {"series": "exchange with a surface group, as the face changes (reaction: GaCl₃(g) + H* → GaCl₂* + HCl(g); crystal: AlN; cover of the other sites: H)", "what_changes": "the face", "here": "(0001), at a surface Al atom, with one top atom in four uncovered"}], "method": {"slab": "The slab has 8 atomic layers, and was built at the bulk's r²SCAN+rVV10 lattice constants. Its lowest two layers are held, as is the underside's ending of H on three dangling bonds in four and BF₃ on the fourth. The top's reconstruction and cover were chosen, and weren't tested against others. For this record DFT relaxed all but the 45 held atoms of the slab's 126 (Al₄₈B₃N₄₈H₁₈F₉), in a periodic cell of 10.75 by 10.75 Å at 120° (1.00 nm²) that is 27.5 Å high.", "dft": "Plane-wave PAW DFT in our DFT code, with a cutoff of 570 eV (around which the plane waves fade out), a 2×2 mesh of k-points shifted from Γ by 0.5 and 0.5 of a step, Gaussian smearing of 0.02 eV and a dipole correction. Each gas is one molecule in a box, at the same cutoff. Structures were converged on r²SCAN+rVV10's own forces, to 0.03 eV/Å unless a doubt says otherwise, by our optimiser, in which a learned potential only chooses the next point. Each energy is then a single point with a search for lower electronic states, magnetic ones included. The values in HSE06-D3(BJ), rev-vdW-DF2, RPBE and ωB97M-V are such single points on r²SCAN+rVV10's structures, and not those methods' own minima or saddles. RPBE has no dispersion term, so can put a state that dispersion binds, as it does a large adsorbed molecule, far too high.", "search": "Paths were searched with the potential PET-MAD (PET-MAD-S 1.6, learned from r²SCAN without spin), with D3(BJ) added. From 1 choice of reacting atoms it relaxed 96 poses with the bonds half made, tried to climb from 2 of them to saddles, and drove the bonds from 10 other starts, and found 12 paths, repeats included. One of the lowest paths was then tried in DFT. Each saddle has a negative curvature in DFT, and was followed down on both sides. A lower path, or another reaction altogether, may exist. Any barrier between the gas and the path's start wasn't searched for in DFT.", "zero_point_terms": "They are harmonic, from the vibrations of 9 atoms at and around the reacting bonds, with all the others held. Each is for r²SCAN+rVV10's own states, and needn't suit a method whose value is between others.", "warnings": "The optimiser's points go through the program's interface for dynamics, which can warn of a trajectory's energy whenever the search jumps to an unrelated structure. A real change of electronic state at a given structure shows against its single point, and is then listed as a doubt."}, "known_errors": ["This sort of step hasn't been checked against measurements. Where 17 of our saddles' energies from the gas were set against experiments, mostly for small molecules on silicon and metals, r²SCAN+rVV10 was off by 0.38 eV on average (70% of their mean size), and too low in 16. On the same structures the error was 0.30 eV (55%) in rev-vdW-DF2, 0.28 eV (51%) in RPBE.", "In 94 random steps of this kind, a second search with two to four times the tries found a path more than 0.1 eV lower, or one with no barrier, in 6, where barriers averaged 1.0 eV. Six slower ones hadn't ended, and neither search can find a mechanism that wasn't among its routes.", "On our structures, mostly of non-metals, VASP's single points repeated 133 of r²SCAN+rVV10's barriers to 0.008 eV on average (1% of their mean size), and 159 reaction energies to 0.012 eV (1%). A finer k-mesh moved such values by under 0.01 eV on average (under 1%), and by 0.17 eV at most.", "Energies are electronic ones, extrapolated to no smearing, with no zero-point, thermal or entropy terms and no spin–orbit coupling. They hold for this slab and coverage, and the slab's size wasn't varied for this case."], "doubts": ["Some of these results are doubtful; see the notes after them."], "reacting_bonds": {"site_and_mechanism": "the molecule's Cl atom bonds to the surface group's H atom, and the rest of the molecule stays on the surface", "bonds_to_form": ["Cl128–H125"], "bonds_to_break": ["Al6–H125"], "pairs_that_the_search_drew_together": ["Ga127–Al6"], "bonds_free_to_break_or_stay": ["Ga127–Cl128"]}, "outcome": "One saddle was found on the path.", "values": [{"quantity": "barrier", "definition": "The energy of the saddle less that of the path's start.", "eV": {"r²SCAN+rVV10": 1.63, "HSE06-D3(BJ)": 1.61, "rev-vdW-DF2": 1.51, "RPBE": 1.57, "ωB97M-V": 1.96}, "agreement": "The slab's 4 methods with dispersion span 0.45 eV, or 28% of r²SCAN+rVV10's value.", "zero_point_term_to_add_eV": {"r²SCAN+rVV10": -0.09}}, {"quantity": "saddle's energy from the gas", "definition": "The energy of the saddle less that of the reactants apart. It's negative where the saddle lies below the gas's level.", "eV": {"r²SCAN+rVV10": -0.54, "HSE06-D3(BJ)": -0.72, "rev-vdW-DF2": -0.42, "RPBE": 0.53, "ωB97M-V": -0.2}, "agreement": "The slab's 4 methods with dispersion agree on the sign, and span 0.52 eV, or 96% of r²SCAN+rVV10's value. RPBE, without dispersion, has the opposite sign to r²SCAN+rVV10.", "zero_point_term_to_add_eV": {"r²SCAN+rVV10": -0.05}}, {"quantity": "reverse barrier, with further reactions", "definition": "The energy of the saddle less that of the path's end. It isn't that of the equation as written, since other bonds have changed too (in the path's end, Al1–Cl129 formed, and Ga127–Cl129 parted).", "eV": {"r²SCAN+rVV10": 1.33, "HSE06-D3(BJ)": 1.36, "rev-vdW-DF2": 1.34, "RPBE": 1.34, "ωB97M-V": 1.55}, "agreement": "The slab's 4 methods with dispersion span 0.22 eV, or 17% of r²SCAN+rVV10's value.", "zero_point_term_to_add_eV": {"r²SCAN+rVV10": -0.07}}, {"quantity": "adsorption energy", "definition": "The energy of the path's start less that of the reactants apart. It's negative where the gas binds, before it reacts. Only places near the reacting sites were searched.", "eV": {"r²SCAN+rVV10": -2.17, "HSE06-D3(BJ)": -2.34, "rev-vdW-DF2": -1.93, "RPBE": -1.04, "ωB97M-V": -2.16}, "agreement": "The slab's 4 methods with dispersion agree on the sign, and span 0.41 eV, or 19% of r²SCAN+rVV10's value. RPBE, without dispersion, has the same sign as r²SCAN+rVV10.", "zero_point_term_to_add_eV": {"r²SCAN+rVV10": 0.04}}, {"quantity": "reaction energy, with further reactions", "definition": "The energy of the products apart less that of the reactants apart. It's negative where the step releases energy. The surface after was relaxed from this path's end, and may not be in its lowest form. It isn't that of the equation as written, since other bonds have changed too (in the surface after the step, Al1–Cl129 and H126–Ga127 formed, and Ga127–Cl129 parted).", "eV": {"r²SCAN+rVV10": -1.55, "HSE06-D3(BJ)": -1.8, "rev-vdW-DF2": -1.5, "RPBE": -0.92, "ωB97M-V": -1.57}, "agreement": "The slab's 4 methods with dispersion agree on the sign, and span 0.30 eV, or 19% of r²SCAN+rVV10's value. RPBE, without dispersion, has the same sign as r²SCAN+rVV10.", "zero_point_term_to_add_eV": {"r²SCAN+rVV10": -0.01}}, {"quantity": "reaction energy before anything leaves, with further reactions", "definition": "The energy of the path's end less that of the reactants apart. It isn't that of the equation as written, since other bonds have changed too (in the path's end, Al1–Cl129 formed, and Ga127–Cl129 parted).", "eV": {"r²SCAN+rVV10": -1.87, "HSE06-D3(BJ)": -2.08, "rev-vdW-DF2": -1.77, "RPBE": -0.81, "ωB97M-V": -1.75}, "agreement": "The slab's 4 methods with dispersion agree on the sign, and span 0.33 eV, or 18% of r²SCAN+rVV10's value. RPBE, without dispersion, has the same sign as r²SCAN+rVV10.", "zero_point_term_to_add_eV": {"r²SCAN+rVV10": 0.02}}, {"quantity": "desorption energy of what leaves, with further reactions", "definition": "The energy of the products apart less that of the path's end. It includes the surface's relaxation afterwards, and no barrier to it was searched for. It isn't that of the equation as written, since other bonds have changed too (in the surface after the step, Al1–Cl129 and H126–Ga127 formed, and Ga127–Cl129 parted; in the path's end, Al1–Cl129 formed, and Ga127–Cl129 parted).", "eV": {"r²SCAN+rVV10": 0.32, "HSE06-D3(BJ)": 0.28, "rev-vdW-DF2": 0.27, "RPBE": -0.11, "ωB97M-V": 0.18}, "agreement": "The slab's 4 methods with dispersion agree on the sign, and span 0.14 eV, or 44% of r²SCAN+rVV10's value. RPBE, without dispersion, has the opposite sign to r²SCAN+rVV10.", "zero_point_term_to_add_eV": {"r²SCAN+rVV10": -0.03}}], "rate_constants": {"about": "log₁₀ of rates in s⁻¹ over one saddle at one site, by harmonic transition-state theory. Each takes its method's energies, and r²SCAN+rVV10's quantum vibrations of the atoms that the zero-point terms cover, with those under 50 cm⁻¹ raised to that. The spread is that of the methods with dispersion. It isn't the whole error, since tunnelling, other paths, anharmonic motion and the other atoms' entropy are left out. None is given where a barrier is too low for the theory, or from a molecule that the method binds by under 3kT. They haven't been checked against measurements, and aren't rates of growth or etching.", "tables": [{"of": "From the gas over the saddle. It's for a free site and an ideal gas at 1 Torr, and holds while adsorbed molecules mostly desorb again. None is given where they would mostly fill the site.", "rates": [{"celsius": 1100, "log10_per_second": {"r²SCAN+rVV10": 3.6, "HSE06-D3(BJ)": 4.2, "rev-vdW-DF2": 3.1, "RPBE": -0.4, "ωB97M-V": 2.4}, "spread_in_decades": 1.8}, {"celsius": 1350, "log10_per_second": {"r²SCAN+rVV10": 3.4, "HSE06-D3(BJ)": 4.0, "rev-vdW-DF2": 3.0, "RPBE": 0.1, "ωB97M-V": 2.4}, "spread_in_decades": 1.6}, {"celsius": 1600, "log10_per_second": {"r²SCAN+rVV10": 3.3, "HSE06-D3(BJ)": 3.8, "rev-vdW-DF2": 3.0, "RPBE": 0.4, "ωB97M-V": 2.4}, "spread_in_decades": 1.4}]}, {"of": "From the path's start over the saddle. The molecule can desorb instead, so this doesn't rank gases by how readily they react.", "rates": [{"celsius": 1100, "log10_per_second": {"r²SCAN+rVV10": 7.5, "HSE06-D3(BJ)": 7.6, "rev-vdW-DF2": 8.0, "RPBE": 7.7, "ωB97M-V": 6.3}, "spread_in_decades": 1.7}, {"celsius": 1350, "log10_per_second": {"r²SCAN+rVV10": 8.4, "HSE06-D3(BJ)": 8.5, "rev-vdW-DF2": 8.8, "RPBE": 8.6, "ωB97M-V": 7.4}, "spread_in_decades": 1.4}, {"celsius": 1600, "log10_per_second": {"r²SCAN+rVV10": 9.1, "HSE06-D3(BJ)": 9.1, "rev-vdW-DF2": 9.4, "RPBE": 9.3, "ωB97M-V": 8.2}, "spread_in_decades": 1.2}]}]}, "states": {"about": "All of these are r²SCAN+rVV10's, unless a key names another method. An atom's number is its place in the cell, and a bonded neighbour is any atom within about 1.3 times the sum of the covalent radii, which at a saddle can be a mere contact. Energies count from the surface before the step, with any arriving gas far away. An imaginary wavenumber is from DFT's curvature along a direction that the optimiser's model gave, so its size is a lower limit. Stiff vibrations are the harmonic ones above 1300 cm⁻¹, of the atoms around the reacting bonds alone. A slab's gap and edges are those of the whole thin slab at its k-points, surface states and underside included, so they aren't the material's own. Those points omit Γ, so they can overstate even the slab's gap, and serve only to compare states. Where a molecule has no bound empty level, its LUMO is a state of its box. The dipole is the whole cell's, and is positive where its positive end is on top.", "in_order": [{"state": "the surface before the step", "is": "a minimum", "lengths_Å": {"Al6–H125": 1.58}, "stiff_vibrations_per_cm": [1946], "bonded_neighbours_Å": {"Al6": "H125 1.58, N17 1.91, N16 1.93, N20 1.93", "H125": "Al6 1.58"}, "bader_charges_e": {"Al6": 2.44, "H125": -0.74}, "gap_eV": {"r²SCAN+rVV10": 4.08, "HSE06-D3(BJ)": 4.86}, "band_edges_from_the_vacuum_eV": {"r²SCAN+rVV10": {"highest_filled": -8.15, "lowest_empty": -4.07}, "HSE06-D3(BJ)": {"highest_filled": -8.65, "lowest_empty": -3.79}}, "dipole_e_Å": -0.35}, {"state": "the arriving gas", "is": "a molecule of GaCl₃", "lengths_Å": {"Ga127–Cl128": 2.1}, "bonded_neighbours_Å": {"Ga127": "Cl129 2.10, Cl128 2.10, Cl130 2.10", "Cl128": "Ga127 2.10"}, "bader_charges_e": {"Ga127": 1.61, "Cl128": -0.54}, "homo_lumo_gap_eV": {"r²SCAN+rVV10": 5.66, "HSE06-D3(BJ)": 6.61}}, {"state": "the path's start", "is": "a minimum", "energy_eV": -2.17, "lengths_Å": {"Cl128–H125": 3.14, "Al6–H125": 1.73, "Ga127–Al6": 3.3, "Ga127–Cl128": 2.11}, "stiff_vibrations_per_cm": [1806], "bonded_neighbours_Å": {"Al6": "H125 1.73, N17 1.86, N16 1.86, N20 1.88", "H125": "Ga127 1.68, Al6 1.73", "Ga127": "H125 1.68, Cl128 2.11, Cl130 2.11, Cl129 2.36", "Cl128": "Ga127 2.11"}, "bader_charges_e": {"Al6": 2.47, "H125": -0.63, "Ga127": 1.59, "Cl128": -0.54, "sum over the atoms from the gas": -0.21}, "gap_eV": {"r²SCAN+rVV10": 3.91, "HSE06-D3(BJ)": 4.75}, "dipole_e_Å": -0.39, "other_bonds_since_the_reactants": "Al1–Cl129 and H125–Ga127 formed"}, {"state": "the saddle", "is": "a saddle", "energy_eV": -0.54, "lengths_Å": {"Cl128–H125": 1.66, "Al6–H125": 2.05, "Ga127–Al6": 2.77, "Ga127–Cl128": 2.5}, "angles_deg": {"Al6–H125–Cl128": 168, "Ga127–Cl128–H125": 44}, "imaginary_wavenumber_per_cm": 986, "stiff_vibrations_per_cm": [1381], "bonded_neighbours_Å": {"Al6": "N17 1.89, N16 1.89, N20 1.91, Ga127 2.77", "H125": "Cl128 1.66, Ga127 1.74", "Ga127": "H125 1.74, H126 1.89, Cl130 2.12, Cl129 2.43, Cl128 2.50, Al6 2.77", "Cl128": "H125 1.66, Ga127 2.50"}, "bader_charges_e": {"Al6": 2.38, "H125": -0.31, "Ga127": 1.23, "Cl128": -0.48}, "gap_eV": {"r²SCAN+rVV10": 3.04, "HSE06-D3(BJ)": 3.66}, "dipole_e_Å": -0.53, "other_bonds_since_the_reactants": "Al1–Cl129 and H126–Ga127 formed"}, {"state": "the path's end", "is": "a minimum", "energy_eV": -1.87, "lengths_Å": {"Cl128–H125": 1.4, "Al6–H125": 3.74, "Ga127–Al6": 2.53, "Ga127–Cl128": 2.5}, "stiff_vibrations_per_cm": [1663], "bonded_neighbours_Å": {"Al6": "N17 1.89, N16 1.90, N20 1.91, Ga127 2.53", "H125": "Cl128 1.40", "Ga127": "Cl130 2.13, Cl128 2.50, Cl129 2.61, Al6 2.53", "Cl128": "H125 1.40, Ga127 2.50"}, "bader_charges_e": {"Al6": 2.38, "H125": 0.36, "Ga127": 0.54, "Cl128": -0.4}, "gap_eV": {"r²SCAN+rVV10": 3.76, "HSE06-D3(BJ)": 4.43}, "dipole_e_Å": -0.3, "other_bonds_since_the_reactants": "Al1–Cl129 formed, and Ga127–Cl129 parted"}, {"state": "the surface after the step", "is": "a minimum", "lengths_Å": {"Ga127–Al6": 2.5}, "bonded_neighbours_Å": {"Al6": "N16 1.89, N17 1.90, N20 1.90, Ga127 2.50", "Ga127": "H126 1.96, Cl130 2.12, Cl129 2.57, Al6 2.50"}, "bader_charges_e": {"Al6": 2.38, "Ga127": 0.51}, "gap_eV": {"r²SCAN+rVV10": 3.68, "HSE06-D3(BJ)": 4.32}, "band_edges_from_the_vacuum_eV": {"r²SCAN+rVV10": {"highest_filled": -7.77, "lowest_empty": -4.09}, "HSE06-D3(BJ)": {"highest_filled": -8.14, "lowest_empty": -3.82}}, "dipole_e_Å": -0.35, "other_bonds_since_the_reactants": "Al1–Cl129 and H126–Ga127 formed, and Ga127–Cl129 parted"}, {"state": "the leaving gas", "is": "a molecule of HCl", "lengths_Å": {"Cl128–H125": 1.28}, "stiff_vibrations_per_cm": [2968], "bonded_neighbours_Å": {"H125": "Cl128 1.28", "Cl128": "H125 1.28"}, "bader_charges_e": {"H125": 0.29, "Cl128": -0.29}, "homo_lumo_gap_eV": {"r²SCAN+rVV10": 7.77, "HSE06-D3(BJ)": 8.29}}]}, "structures": {"about": "Positions in Å of the reacting groups and the atoms that hold them, with the vacuum along +z. The slab is periodic in its plane, so two bonded atoms may be printed a cell apart. The minima and saddles are r²SCAN+rVV10's.", "the path's start": "Al1 3.58 0.00 16.06; Al6 3.57 3.09 16.02; N16 4.48 1.55 15.48; N17 1.80 3.10 15.46; N20 4.47 4.65 15.48; H125 3.57 3.08 17.74; H126 0.87 1.62 17.72; Ga127 3.58 2.25 19.20; Cl128 5.38 2.57 20.26; Cl129 3.60 0.06 18.31; Cl130 1.78 2.53 20.26", "the saddle": "Al1 3.58 0.00 16.07; Al6 3.54 3.07 16.11; N16 4.48 1.56 15.49; N17 1.79 3.11 15.41; N20 4.47 4.63 15.51; H125 3.91 3.30 18.11; H126 1.06 1.67 17.65; Ga127 2.57 2.29 18.59; Cl128 4.54 3.43 19.63; Cl129 3.55 0.09 18.30; Cl130 1.33 2.28 20.31", "the path's end": "Al1 3.58 -0.01 16.09; Al6 3.56 3.09 16.12; N16 4.49 1.56 15.49; N17 1.79 3.10 15.44; N20 4.47 4.64 15.49; H125 6.02 2.03 18.72; H126 0.91 1.68 17.73; Ga127 3.28 2.65 18.60; Cl128 5.42 2.51 19.89; Cl129 3.58 0.08 18.28; Cl130 2.09 2.85 20.35"}, "notes_on_the_results": {"doubts": ["By the path's end, Al1–Cl129 formed, and Ga127–Cl129 parted too. The equation doesn't show that, and the energies include it.", "By the surface after the step, H126–Ga127 formed too. The equation doesn't show that, and the energies include it."]}, "run_times": ["relaxations with the learned potential PET-MAD and D3(BJ) (126 atoms): 29 s on 8 vCPUs (Intel Xeon).", "search for the step's paths with the learned potential PET-MAD and D3(BJ) (130 atoms): 1,911 s on 16 vCPUs (AMD EPYC).", "r²SCAN+rVV10 relaxation in our DFT code, with the learned potential PET-MAD choosing the steps, 3 runs (126 to 130 atoms): 48 to 123 s each on 16 vCPUs (AMD EPYC, AMD EPYC 9755, Intel Xeon).", "r²SCAN+rVV10 single point in our DFT code, with a search for lower electronic states, 6 runs (126 to 130 atoms): 72 to 286 s each on 16 vCPUs (AMD EPYC, Intel Xeon).", "r²SCAN+rVV10 relaxation of a molecule in our DFT code, with the learned potential PET-MAD choosing the steps, 2 runs (2 to 4 atoms): 14 to 28 s each on 8 vCPUs (AMD EPYC).", "r²SCAN+rVV10 single point of a molecule in our DFT code, with a search for lower electronic states, 2 runs (2 to 4 atoms): 14 to 22 s each on 8 vCPUs (AMD EPYC).", "r²SCAN+rVV10 search for saddles and their ends in our DFT code, with the learned potential PET-MAD choosing the steps (130 atoms): 1,035 s on 16 vCPUs (AMD EPYC 9755).", "rev-vdW-DF2 single point of a molecule in our DFT code, with a search for lower electronic states, 2 runs (2 to 4 atoms): 11 to 19 s each on 8 vCPUs (AMD EPYC).", "RPBE single point of a molecule in our DFT code, with a search for lower electronic states, 2 runs (2 to 4 atoms): 6 to 11 s each on 8 vCPUs (AMD EPYC).", "HSE06-D3(BJ) single point of a molecule in our DFT code, with a search for lower electronic states, 2 runs (2 to 4 atoms): 20 to 22 s each on 8 vCPUs (AMD EPYC, Intel Xeon).", "ωB97M-V single point of a molecule in our DFT code, with a search for lower electronic states, 2 runs (2 to 4 atoms): 26 to 66 s each on 8 vCPUs (AMD EPYC).", "rev-vdW-DF2 single point in our DFT code, with a search for lower electronic states (126 atoms): 51 s on 16 vCPUs (AMD EPYC).", "RPBE single point in our DFT code, with a search for lower electronic states (126 atoms): 41 s on 16 vCPUs (AMD EPYC).", "HSE06-D3(BJ) single point in our DFT code, with a search for lower electronic states (126 atoms): 20 s on one H200.", "ωB97M-V single point in our DFT code, with a search for lower electronic states (126 atoms): 5,198 s on 16 vCPUs (Intel Xeon).", "rev-vdW-DF2 single points on 4 structures in our DFT code, with a search for lower electronic states (130 atoms): 292 s on 16 vCPUs (AMD EPYC).", "RPBE single points on 4 structures in our DFT code, with a search for lower electronic states (130 atoms): 246 s on 16 vCPUs (Intel Xeon).", "HSE06-D3(BJ) single points on 4 structures in our DFT code, with a search for lower electronic states (130 atoms): 4,010 s on 16 vCPUs (Intel Xeon).", "ωB97M-V single points on 4 structures in our DFT code, with a search for lower electronic states (130 atoms): 9,446 s on 16 vCPUs (AMD EPYC).", "r²SCAN+rVV10 force constants by finite differences in our DFT code, 5 runs (126 to 130 atoms): 237 to 2,828 s each on 16 vCPUs (AMD EPYC, Intel Xeon, Intel Xeon 6975P-C).", "r²SCAN+rVV10 force constants by finite differences in our DFT code, 2 runs (2 to 4 atoms): 24 to 98 s each on 8 vCPUs (AMD EPYC)."]}